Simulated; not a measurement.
{"formula": "Sr2TeF2", "space_group": "I4/mmm", "property": "point defect", "of": {"defect": "N on Te's site"}, "method": {"name": "HSE06 supercell at one k-point, with the atoms held where r²SCAN left them after a search in PBEsol, and corrected for its size", "program": "VASP 6.6.1, with our DFT code for the band gap and the permittivities, and pydefect 0.10.1 for the correction"}, "notes": ["Charges from +3 to −1 were calculated, in a supercell of 60 atoms whose images lie 11.8 Å apart. There, at one mean-value k-point, away from Γ, VASP relaxed 19 defect structures with PBEsol, and then, with r²SCAN, the best at each charge that the defect held. A relaxation stops, often at its first step in the second functional, once it is predicted to gain under 4 meV more in the first or 8 meV in the second, and that gain is counted. One that runs out of steps may have up to 50 meV left. The size correction (after Kumagai and Oba) uses a static permittivity of 10.7 to 11.8 by axis.", "The remaining notes are on the crystal's structure and ground state.", "The gap in r²SCAN is typically 20 to 30% too narrow, by our tests."], "caution": "Some of these results are doubtful; see the notes after them.", "values": {"host_band_gap_eV": 3.12, "stable_charges": [1, -1], "transition_levels": [{"charges": "+1/-1", "above_valence_band_eV": 2.0, "below_conduction_band_eV": 1.12}]}, "structure": {"cell": {"a": 4.161, "c": 13.18}, "sites": [["Sr", "4e", 0, 0, 0.3534], ["Te", "2a", 0, 0, 0], ["F", "4d", 0, 0.5, 0.25]], "relaxed_in": "r²SCAN", "starting_structure": "a calculated one, made by putting other elements into a structure from the Materials Project or the Crystallography Open Database and relaxing it with the learned potential PET-OMat"}, "ground_state": {"method": "r²SCAN", "program": "our DFT code", "energy_above_hull_meV_per_atom": 16, "magnetic_order": "none"}, "notes_on_the_results": {"notes": ["VASP then ran HSE06 on four of the defect's structures and on the perfect cell, with the atoms held. Those are the states that were stable in r²SCAN or might become so, and the hybrid hasn't tested any other charge. The valence-band top is the perfect cell's highest level, moved by r²SCAN's step from its k-point to the true top, and the gap of 3.1 eV is HSE06's by our DFT code. These values leave out spin–orbit coupling, which narrows the ground state's gap by 0.04 eV.", "As the Fermi level rises through the gap, the defect's charge goes from +1 to −1. (+1/−1) lies 2.00 eV above the valence-band top and 1.12 eV below the conduction-band bottom. It takes more than one electron at once (negative U), and there the charge 0 lies 0.16 eV higher.", "Counting from the valence-band top, the study from r²SCAN's energies, in the same gap, has (+2/+1) at 0.03 eV; (+1/−1) at 1.89 eV.", "At a charge of −1, it has 5 Sr at 2.57 to 3.01 Å, 4 F at 2.98 Å and 4 Te at 4.32 Å, where Te had 8 Sr at 3.52 Å, 8 F at 3.90 Å and 4 Te at 4.16 Å (of which 4 Sr are now 4.65 Å away and 4 F are now 5.22 Å away), and lies 1.6 Å off the site. At a charge of +1, it has 1 Te at 2.14 Å, 4 Sr at 2.71 Å and 2 F at 3.34 Å, where Te had 8 Sr at 3.52 Å, 8 F at 3.90 Å and 4 Te at 4.16 Å (of which 4 Sr are now 5.17 to 5.20 Å away, 3 Te are now 4.44 to 5.95 Å away and 6 F are now 4.34 to 5.29 Å away), and lies 2.1 Å off the site.", "At a charge of +1 it has moved so far that it is really an interstitial beside a vacancy. Only the nearest neighbours are listed, so longer bonds may be left out.", "HSE06 often makes so wide a gap too narrow, by a few tenths of an eV or, in the widest, by over 2 eV, so levels may lie further from one edge or both than is given, and one just inside the true gap may be missed."], "on_the_method": {"known_error": "Only two deep acceptors' levels were checked, which were 0.06 and 0.13 eV deeper than measured."}}, "run_times": {"this_property": ["Our DFT code, r²SCAN single point (5 atoms, 72 k-points): 5 s on 4 vCPUs (Intel Xeon).", "Our DFT code, HSE06 single point (5 atoms, 72 k-points): 7 s on 16 vCPUs (AMD EPYC).", "Our DFT code, r²SCAN single point with band energies (5 atoms, 147 k-points, bands at 4 k-points): 6 s on 4 vCPUs (Intel Xeon).", "Our DFT code, r²SCAN DFPT Γ-point phonons, permittivity and Born charges with their ground state (5 atoms, 72 k-points, 243-point k-mesh for the density and further k-points of its own for the field's response): 68 s on 4 vCPUs (Intel Xeon).", "pydefect, finite-size charge corrections, 22 runs: 2 to 3 s each on 4 vCPUs, summing to 51 s.", "Its runs, timed or not, include those on the perfect crystal, and the semilocal search for the defect's structures."]}}